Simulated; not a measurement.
{"formula": "YTiO3", "space_group": "Pnma", "property": "the elastic constants, and the bulk, shear and Young's moduli", "method": {"name": "small strains, starting from the crystal as relaxed in PBEsol", "program": "our DFT code", "run_in": "PBEsol", "as_run": ["Our DFT code strained the relaxed crystal, in PBEsol."], "in_general": "The cell is strained slightly along each independent direction, its atoms are relaxed, and the elastic constants are read from the stresses, in the ground state's own method and magnetic order. The moduli are Hill's means for a dense polycrystal at 0 K. They say how a perfect crystal gives at first, and nothing of when it yields or breaks. Our DFT code, VASP or ABINIT gives the forces and stresses, and our own scripts fit the constants to them. Outside our DFT code they also relax the atoms, and they correct VASP's stress for its cutoff.", "caveats": ["The ground state's runs didn't search the filling of the open d or f shell, so a state of lower energy, perhaps with a gap, may have been missed."]}, "notes": ["Our DFT code strained the relaxed crystal, in PBEsol."], "values": {"bulk_modulus_in_GPa": 200, "shear_modulus_in_GPa": 85, "Young's_modulus_in_GPa": 223}, "structure": {"cell": {"a": 5.649, "b": 7.576, "c": 5.264}, "sites": [["Y", "4c", 0.073, 0.25, 0.4776], ["Ti", "4a", 0, 0, 0], ["O", "4c", 0.4548, 0.25, 0.6206], ["O", "8d", 0.198, 0.5573, 0.6899]], "relaxed_in": "PBEsol", "starting_structure": "a measured one from the Crystallography Open Database"}, "notes_on_the_results": {"notes": ["Elastic constants in GPa (atoms relaxed under strains of about 2%, x along a and y in the plane of a and b): C₁₁ = 340, C₁₂ = 147, C₁₃ = 170, C₂₂ = 302, C₂₃ = 117, C₃₃ = 305, C₄₄ = 69.5, C₅₅ = 88.4, C₆₆ = 99.8.", "A polycrystal, by Hill's mean: bulk modulus 200 GPa, shear modulus 84.7 GPa, Young's modulus 223 GPa, Poisson's ratio 0.31."]}, "run_times": {"this_calculation": ["Our DFT code, PBEsol relaxation in a fixed cell for the elastic constants, 7 runs (20 atoms, 1,404 k-points, spin-polarised): from 2.6 min (2 steps) to 7.0 min (5 steps) on 16 vCPUs, summing to 35 min."]}}